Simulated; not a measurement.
{"formula": "Cs3UNp2Se6", "space_group": "C2/m", "property": "effective masses", "method": {"name": "r²SCAN+rVV10 without spin–orbit coupling or phonons, as the bare bands' conductivity masses, averaged over each edge's carriers at 300 K", "program": "Our DFT code and BoltzTraP2 26.3.1"}, "notes": ["A carrier's mass is the harmonic mean over directions.", "The distance to the next band is the least at one k-point, among the states within 0.1 eV of the edge.", "The masses are averaged over magnetic domains.", "A density-of-states mass is that of one band with both spins which would hold as many carriers.", "The moments are held in their order, which a real crystal may have lost at 300 K. Another order, even of nearly the same energy, can halve or double a heavy mass.", "Values are capped at 50 mₑ. A heavier mass is only rough, and the interpolation's noise can make it far too light.", "In reality an actinide's 5f bands are much changed by spin–orbit coupling and by correlation, which are left out, so the figures for any edge that is made of them are only a rough guide.", "Coordinates of k are in the reciprocal axes of the conventional cell.", "The remaining notes are on the crystal's structure and ground state.", "A partly filled 5f shell has several states in r²SCAN, and a calculation can end in one that is up to 0.1 eV per atom above the lowest, with another gap and another ranking of the magnetic orders.", "The ground state's moments on uranium and neptunium are the spins alone, without the orbital moments that spin–orbit coupling brings. The real moments on uranium and neptunium, and their order, may be quite different, or they may vanish.", "r²SCAN puts the filled 5f levels of uranium and neptunium too high and the empty ones too low, so the real gap may be much wider than r²SCAN's.", "With spin–orbit coupling a gap in r²SCAN+rVV10 is usually too narrow, so it needn't be nearer the real one than the gap without.", "r²SCAN+rVV10 can choose the wrong magnetic order, or give one to a crystal that really has none."], "caution": "Some of these results are doubtful; see the notes after them.", "structure": {"cell": {"a": 7.525, "b": 13.04, "c": 8.707, "beta": 106.86}, "sites": [["Cs", "2a", 0, 0, 0], ["Cs", "4g", 0, 0.3331, 0], ["U", "2d", 0, 0.5, 0.5], ["Np", "4h", 0, 0.1665, 0.5], ["Se", "4i", 0.2296, 0, 0.6908], ["Se", "8j", 0.2306, 0.3334, 0.6906]], "relaxed_in": "r²SCAN+rVV10", "starting_structure": "a calculated one from the Alexandria database"}, "values": {"electron_mass_mₑ": 0.35, "electron_masses_by_direction_mₑ": {"at 3° from a": 0.25, "along b": 0.32, "at 3° from the normal to the ab plane": 0.63}, "electron_density_of_states_mass_mₑ": 0.57, "effective_density_of_conduction_states_at_300_K_per_cm3": 1.1e+19, "conduction_bottom_at": "zone-boundary point k = (0.5, 0.5, −0.5)", "distance_to_the_next_conduction_band_of_its_spin_eV": 0.27, "distance_to_the_conduction_bottom_of_the_other_spin_eV": 0.39, "hole_mass_mₑ": 3.3, "hole_masses_by_direction_mₑ": {"along a": 1.4, "along b": 6.0, "normal to the ab plane": "over 50"}, "hole_density_of_states_mass_mₑ": 5.0, "effective_density_of_valence_states_at_300_K_per_cm3": 2.8e+20, "valence_top_at": "zone-boundary point k = (0.5, 0.5, −0.5)", "distance_to_the_next_valence_band_of_its_spin_eV": 0.0, "distance_to_the_valence_top_of_the_other_spin_eV": 2.19}, "ground_state": {"method": "r²SCAN+rVV10", "program": "our DFT code", "energy_above_hull_meV_per_atom": 0, "magnetic_order": "ferromagnetic", "kind_of_order_is_decided_in_this_method": false}, "repeats": [{"of": "a calculation of effective masses", "report": ["Carrier masses in VASP, on the structure that our DFT code relaxed: none. In r²SCAN+rVV10 VASP finds no gap of 0.05 eV or more, and so has no such values."]}], "notes_on_the_results": {"notes": ["Spin–orbit coupling, which is left out, takes much of r²SCAN+rVV10's gap, so the real masses may be far from these, and even several times lighter.", "Holes, whose edge lies at the zone-boundary point k = (0.5, 0.5, −0.5): 1.36 mₑ along a, 5.97 along b and 66 normal to the ab plane, with a harmonic mean of 3.28. Their density-of-states mass, that of one band with both spins which would hold as many carriers as all their valleys do, is 4.97 mₑ. At the edge's own wavevector, the next band of its spin lies 0.15 eV lower. Among the states within 0.1 eV of the edge, that vertical distance falls to zero. The other spin's edge lies about 2.19 eV lower.", "The gap of these bands, 0.18 eV, is well under HSE06's, 0.98, so a light band's mass is probably too light.", "The remaining notes are on the crystal's structure and ground state.", "The magnetic order is undecided, since an order that lay near or below parallel spins in rougher runs has no final run on this structure.", "Relaxing the crystal in its magnetic order failed or led to another order, so its structure is not its own minimum."], "on_the_method": {"known_error": "We have no test on magnets or on bands as narrow as its holes', whose masses depend strongly on the functional, and whose real carriers often hop as small polarons."}}, "run_times": {"this_property": ["Our DFT code, r²SCAN+rVV10 single point with band energies, 5 runs (12 atoms, 100 k-points, spin-polarised): from 17 min (bands at 82 k-points) to 21 min (bands at 320 k-points) on 16 vCPUs (Intel Xeon), summing to 93 min.", "BoltzTraP2, band interpolation and Boltzmann transport (12 atoms, 7 bands, 586 irreducible k-points): 7 s on 4 vCPUs (Intel Xeon).", "Together these used 25 vCPU-hours."]}}